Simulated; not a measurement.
{"formula": "VO", "space_group": "Pmmn", "property": "an insulator's band gap by Slater's half-occupation idea, a semilocal stand-in for GW", "method": {"name": "the DFT-1/2 method, starting from the crystal as relaxed in r²SCAN+U (U = 1 eV on V)", "program": "VASP 6.6.1; Quantum ESPRESSO 7.5 for the free atoms' tabulated potentials", "run_in": "PBEsol-1/2", "in_general": "Ferreira, Marques and Teles's method (2008) adds to PBEsol the change in an atom's potential on losing half an electron, cut off to give the widest gap. It is self-consistent, without spin–orbit coupling. Against Tran and Blaha's measured gaps (2017), ours average 0.3 eV too wide for 32 semiconductors (at worst 1.0), and too narrow for five wide-gap oxides (0.5), seven wide-gap halides (1.0), and copper(I) oxide and halides (0.9). Quantum ESPRESSO's atomic code gives that change in the potential, and VASP the levels. Our own scripts trim the change, add it to the PAW data, choose the shells and radii, and find the band edges.", "caveats": ["The method is poor for magnets. In our tests the gaps of Fe₂O₃, MnO and NiO lay 0.6, 1.6 and 3.3 eV under the measured ones, Cr₂O₃'s wasn't widened, and CoO's and EuO's stayed closed. Both spins have the same correction here, but Doumont, Tran and Blaha (2019) did little better on the first five with one that depends on the spin. It can also err the other way: ferromagnetic GdN got a least direct gap of 1.9 eV, for a measured optical gap of 0.9 (Trodahl et al., 2007).", "Its base functional and its rule for d shells were kept here partly because the alternatives overshot measured gaps further, and this crystal may have been among those compared.", "Real VO has many of both its V and its O sites empty. This is the ideal structure, with none empty."]}, "notes": ["The method is poor for magnets. In our tests the gaps of Fe₂O₃, MnO and NiO lay 0.6, 1.6 and 3.3 eV under the measured ones, Cr₂O₃'s wasn't widened, and CoO's and EuO's stayed closed. Both spins have the same correction here, but Doumont, Tran and Blaha (2019) did little better on the first five with one that depends on the spin. It can also err the other way: ferromagnetic GdN got a least direct gap of 1.9 eV, for a measured optical gap of 0.9 (Trodahl et al., 2007)."], "caution": "Some of these results are doubtful; see the notes after them.", "structure": {"origin_choice": 2, "cell": {"a": 3.149, "b": 4.299, "c": 2.958}, "sites": [["V", "2a", 0.25, 0.25, 0.2146], ["O", "2b", 0.25, 0.75, 0.2819]], "relaxed_in": "r²SCAN+U (U = 1 eV on V)", "starting_structure": "a calculated one from the Materials Project"}, "values": {"band_gap_in_PBEsol-1/2_in_eV": 0.28, "excess_of_the_least_direct_gap_over_the_band_gap_in_PBEsol-1/2_in_eV": 0.38}, "notes_on_the_results": {"notes": ["Band gap in PBEsol-1/2, by VASP, on the structure and in the magnetic order that r²SCAN+U gave: 0.28 eV, indirect. The least direct gap is 0.66 eV. That is in the zone of the magnetic cell, which is twice as large as the crystal's primitive cell and folds its bands.", "In plain PBEsol, the valence top's projection on the atoms' orbitals is 92% V d. Half an electron was taken from V 3d.", "The radius was scanned on a coarser k-mesh, where plain PBEsol gives a gap of 0.22 eV. With V 3d's potential cut off at 0.67, 0.79 and 0.92 Å, the gap is 0.28, 0.28 and 0.27 eV, so 0.75 Å was taken, at the peak of a curve through those.", "With the correction, the projection is 88% V d and 12% O p at the valence top, and 96% V d at the conduction bottom. Both edges have much V d in them. The correction lowers all of a shell's orbitals alike, so the method is unreliable for such a gap.", "Band gap in r²SCAN+U itself, by our DFT code in the ground state: 2.28 eV, indirect.", "Moments within atomic spheres in PBEsol-1/2: V 2.03 μB (r²SCAN+U has 2.17)."], "on_the_method": {"caveats": ["With the correction, the projection is 88% V d and 12% O p at the valence top, and 96% V d at the conduction bottom. Both edges have much V d in them. The correction lowers all of a shell's orbitals alike, so the method is unreliable for such a gap."]}}, "run_times": {"this_calculation": ["VASP, PBEsol-1/2 ground state and band-edge search, with the coarser runs that choose the correction (8 atoms, 120 k-points, spin-polarised): 5.8 min on 16 vCPUs (Intel Xeon)."]}}